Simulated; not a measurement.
{"formula": "SrCa3Hf4O12", "space_group": "Pm", "property": "point defect", "of": {"defect": "Li on Ca's site", "site": ["Ca", "1b", 0.9782, 0.5, 0.9064]}, "method": {"name": "r²SCAN supercell at one k-point, searched from several starting structures in PBEsol, corrected for its size, and set against HSE06's band edges", "program": "VASP 6.6.1, with our DFT code for the band edges and the permittivity, and pydefect 0.10.1 for the correction", "known_error": "Twenty-four acceptors' levels were 0.26 eV from measured ones on average, and mostly too deep, and localised holes were up to 0.8 eV too deep; formation energies were 0.5 eV off for Schottky and Frenkel pairs, nearly all in halides, and a like calculation of neutral oxygen vacancies was 0.8 eV off."}, "notes": ["The remaining notes are on the crystal's structure and ground state.", "The gap in r²SCAN is typically 20 to 30% too narrow, by our tests."], "caution": "Some of these results are doubtful; see the notes after them.", "values": {"host_band_gap_eV": 6.07, "stable_charges": null, "transition_levels": [{"charges": "+2/+1", "above_valence_band_eV": null, "below_conduction_band_eV": null}, {"charges": "+1/0", "above_valence_band_eV": null, "below_conduction_band_eV": null}, {"charges": "0/-1", "above_valence_band_eV": 1.01, "below_conduction_band_eV": 5.06, "kind": "hole localised at the defect"}], "formation_energy_with_fermi_level_at_valence_band_top_eV": {"+2": 1.02, "+1": null, "0": 1.97, "-1": 2.99}, "formation_energy_with_fermi_level_in_mid_gap_eV": -0.05, "growth_for_these_energies": {"favours_the_defect": "most", "chemical_potentials_from_elements_at_0_K_eV": {"Li": -2.77, "Ca": -5.76}, "in_equilibrium_with": ["the phases into which the crystal would decompose, in its place", "O₂ gas at 1000 K and 1 bar", "solid CaHfO₃ from the Materials Project", "solid HfO₂ from the Materials Project", "solid Li₂HfO₃ from the Materials Project"]}, "unpaired_electrons": {"+2": 1, "+1": 0, "0": 1, "-1": 0}, "capture_of_a_carrier": {"charge_before": 0, "captures": "electron", "zero_phonon_line_eV": 5.06, "relaxation_energy_eV": 1.26, "mean_phonon_energy_meV": 49, "huang_rhys_factor": 25.7, "classical_barrier_to_nonradiative_capture_eV": 2.86, "emission_peak_if_radiative_eV": 3.8, "emission_width_at_300_K_eV": 0.68}}, "structure": {"cell": {"a": 5.61, "b": 8.022, "c": 5.752, "beta": 89.91}, "sites": [["Sr", "1a", -0.0015, 0, -0.0039], ["Ca", "1a", 0.4754, 0, 0.5063], ["Ca", "1b", 0.4986, 0.5, 0.415], ["Ca", "1b", 0.9782, 0.5, 0.9064], ["Hf", "2c", 0.4884, 0.2531, 0.9591], ["Hf", "2c", 0.9896, 0.2522, 0.4565], ["O", "1a", 0.5664, 0, 0.9201], ["O", "1a", 0.8894, 0, 0.4405], ["O", "1b", 0.0891, 0.5, 0.4894], ["O", "1b", 0.3858, 0.5, 1.0015], ["O", "2c", 0.1965, 0.2093, 0.7491], ["O", "2c", 0.2914, 0.1982, 0.2582], ["O", "2c", 0.6947, 0.3063, 0.6648], ["O", "2c", 0.7904, 0.3024, 0.1591]], "relaxed_in": "r²SCAN", "starting_structure": "a calculated one from the Materials Project"}, "ground_state": {"method": "r²SCAN", "program": "our DFT code", "energy_above_hull_meV_per_atom": 8, "magnetic_order": "none"}, "notes_on_the_results": {"notes": ["Charges from +3 to −1 were calculated, in a supercell of 80 atoms whose images lie 11.2 Å apart. There, at one mean-value k-point, away from Γ, VASP relaxed 16 defect structures with PBEsol, and then, with r²SCAN, the best at each charge that the defect held. A relaxation stops, often at its first step in the second functional, once it is predicted to gain under 4 meV more in the first or 8 meV in the second, and that gain is counted. One that runs out of steps may have up to 50 meV left. The size correction (after Kumagai and Oba) uses a static permittivity of 24 to 37 by axis. Of three sites it is on the one that is lowest at a charge of −1, by 0.00 and 0.01 eV in PBEsol. Its other charges were started only there, and on another site its levels may differ.", "Aligned by the mean electrostatic potential, HSE06's valence-band top lies 0.73 eV below r²SCAN's, and its conduction-band bottom 0.32 eV above r²SCAN's, whose gap is 5.02 eV with the supercell's settings. These values leave out spin–orbit coupling, which narrows the ground state's gap by 0.08 eV. Unless it is said below, a deep level stays put while those edges move, so its depth changes by that edge's shift.", "The charges' crossing (+2/−1) lies 0.66 eV above the valence-band top. At the level (0/−1) the hole is localised on a single O (one with 1 Ca and 2 Hf neighbours). Its energy is taken from the orbital that it empties, in the distorted cell with that orbital filled, since r²SCAN would spread it out, and moves with the valence-band top from r²SCAN to HSE06.", "At a charge of −1, it has 4 O at 2.08 to 2.29 Å, where Ca had 8 O at 2.35 to 2.78 Å (of which 5 O are now 3.31 to 3.56 Å away), and lies 1.0 Å off the site. At a charge of +2, with one unpaired electron and 75% of the atoms' spin on two O, it has 4 O at 1.93 to 2.96 Å, where Ca had 8 O at 2.35 to 2.78 Å (of which 4 O are now 3.17 to 3.44 Å away), and lies 0.8 Å off the site, and one O atom has moved 1.5 Å off its site, and two O have formed a bond of 1.44 Å. At a charge of 0 the defect has the localised hole. 75% of its orbital is on one O. The O's 2 bonds to Hf, of 2.03 Å, lengthen by 0.15 Å, and its bond to Ca, of 2.33 Å, lengthens by 0.08 Å.", "These energies put the crystal 8 meV per atom above its competing phases of other formulas, which is within the functional's error, so it is taken as level with them, which narrows the chemical potentials' range or fixes them.", "At a charge of 0 the defect can capture an electron from the conduction-band bottom, which frees 5.06 eV. The atoms then move, by 3.2 amu^½ Å in mass-weighted distance, and give 1.26 eV to phonons, so the emission peaks at 3.80 eV. Of that relaxation, 0.36 eV is the correction for the cell's size, mostly for the ions' polarisation beyond it. The motion and its forces are only those within the cell. By the forces that set off that motion, the phonons' mean energy is 49 meV, and so the Huang–Rhys factor is 26. That makes the band 0.58 eV wide at half its height in the cold, and 0.68 eV at 300 K. The two states' parabolas cross 2.9 eV up, which is the classical barrier to capture without light. Any error in HSE06's gap passes into these energies. Stiff modes rule the phonons' mean energy, so the Huang–Rhys factor is a lower bound. In our tests in GaN, this method's emission peaks were 0.15 to 0.9 eV too low.", "The closed shell at a charge of +1 came out unstable beside a stable open one, from whose structure it wasn't started. So a lower form or spin of it may have been missed, and its energy and levels aren't settled. By this method a hole also traps itself in the perfect crystal, by 0.72 eV, so no more than the rest of its depth binds it to the defect.", "These numbers aren't settled, and are only for information. The charges that came out stable are +2, 0 and −1. With the Fermi level at the valence-band top, the formation energy came out at 1.74 eV at a charge of +1. Counted from the valence-band top, the runs put the level (+2/0) at 0.48 eV.", "O₂ is taken as no richer than at 1000 K and 1 bar, and all else is at 0 K. With the Fermi level less than 3.08 eV below the conduction-band bottom its energy is below zero, so it would form until it had pushed the Fermi level back.", "Its structure at a charge of +1 isn't described here, and may differ by bonds that are broken or made. Only the nearest neighbours are listed, so longer bonds may be left out. HSE06 often makes so wide a gap too narrow, by a few tenths of an eV or, in the widest, by over 2 eV, so levels may lie further from one edge or both than is given, and one just inside the true gap may be missed. The edges' error also passes into the formation energies of charged states, and of those with a shallow or localised carrier."]}, "run_times": {"this_property": ["Our DFT code, r²SCAN single point (20 atoms, 36 k-points): 23 s on 4 vCPUs (Intel Xeon).", "Our DFT code, HSE06 single point with band energies (20 atoms, 24 k-points, bands at 1 k-point): 90 s on 16 vCPUs (Intel Xeon).", "Our DFT code, r²SCAN single point with band energies (20 atoms, 84 k-points, bands at 4 k-points): 39 s on 4 vCPUs (Intel Xeon).", "Our DFT code, r²SCAN DFPT Γ-point phonons, permittivity and Born charges with their ground state (20 atoms, 36 k-points, further k-points of its own for the field's response): 93 s on 16 vCPUs (AMD EPYC).", "pydefect, finite-size charge corrections, 27 runs: 2 to 3 s each on 4 vCPUs (AMD EPYC), summing to 56 s.", "Its runs, timed or not, include those on the perfect crystal, and any on an element, but not those behind its hull of competing phases."]}}